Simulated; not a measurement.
{"formula": "ZrNb3In2C2", "space_group": "P3m1", "property": "Bader charges", "method": {"name": "r²SCAN, with Bader's analysis of the density", "program": "our DFT code", "known_error": "In our tests on over 100 crystals, our DFT code's and VASP's mean charges of an element differed by 0.01 e in the median, and by about 0.3 e at most, in perchlorates, where our DFT code's match a calculation with all the electrons."}, "notes": ["Sites are numbered by element in the order of the structure's list, and are given only where an element's atoms differ by 0.05 e or more.", "A Bader charge is not an oxidation state: in a salt it's usually smaller, and in an alloy it also counts how the atoms share the space.", "Our own script averages the atoms' charges, and gives any maximum of the density on a bond between two like atoms of a non-metal or metalloid to those atoms.", "Electrons between the atoms, as in an electride, count as an atom's unless the density has a maximum there."], "values": {"mean_charges_e": {"Zr": 1.51, "Nb": 1.23, "In": -0.63, "C": -1.96}, "charges_of_unlike_sites_e": {"In1": -0.55, "In2": -0.71, "C1": -1.9, "C2": -2.02}, "mean_basin_volumes_Å3": {"Zr": 14.2, "Nb": 14.6, "In": 24.3, "C": 12.1}}, "structure": {"cell": {"a": 3.212, "c": 14.651}, "sites": [["Zr", "1a", 0, 0, 0], ["Nb", "1a", 0, 0, 0.339], ["Nb", "1b", "1/3", "2/3", 0.5001], ["Nb", "1b", "1/3", "2/3", 0.829], ["In", "1a", 0, 0, 0.6645], ["In", "1b", "1/3", "2/3", 0.1742], ["C", "1c", "2/3", "1/3", 0.4192], ["C", "1c", "2/3", "1/3", 0.9101]], "relaxed_in": "r²SCAN", "starting_structure": "a calculated one, made by putting other elements into a structure from the Materials Project or the Crystallography Open Database and relaxing it with the learned potential PET-OMat"}, "ground_state": {"method": "r²SCAN", "program": "our DFT code", "energy_above_hull_meV_per_atom": 13, "magnetic_order": "none"}, "run_times": {"this_property": ["Our DFT code, r²SCAN single point with Bader charges (8 atoms, 900 k-points): 37 s on 4 vCPUs (AMD EPYC)."]}}